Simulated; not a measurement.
{"formula": "CuRuTaO6", "space_group": "Pc", "property": "Mössbauer parameters", "of": {"nucleus": "99Ru"}, "method": {"name": "r²SCAN", "program": "dft", "known_error": "In our tests its isomer shifts missed 11 measured ones by 0.06 mm/s on average, of a range of 1.9."}, "notes": ["The parameters are for atoms at rest. Velocities are for the γ ray of 89.4 keV. They are calculated without the U, on the structure and in the magnetic order that r²SCAN+U gave. The coupling is eQVzz, for the excited level's tabulated quadrupole moment Q of +231 mb (Stone, IAEA, INDC(NDS)-0833, 2021).", "The hyperfine field rests on the calculated magnetic order, leaves out its orbital and dipolar parts, which can be as large, and isn't given as a value. In our tests on two oxides, with parallel spins, it was 0.9 and 2.9 times the measured one.", "The isomer shift is against Ru metal, from the density at the nucleus by a straight line that is fitted to the measured shifts of 11 sites. Four of those are complex ions, which we calculated in salts of our own choice. We haven't compared this nucleus's calculated couplings with measured ones.", "Spin–orbit coupling is left out, which can move the gradients at and beside Ta. In our tests it moved some heavy elements' by next to nothing, and Bi's in Bi₂Se₃ by over half.", "The gradients are those of the magnetic state, whose order, uneven filling of the orbitals or slight distortion can give a site a gradient or an asymmetry that the structure's symmetry forbids.", "The gradient at Ru depends on how its open d shell is filled, which spin–orbit coupling, left out here, can change. In our tests on four salts of Fe with nearly degenerate d orbitals, the splittings were mostly 1.6 to 3 times too large.", "The remaining notes are on the crystal's structure and ground state.", "The magnetic orders were compared without spin–orbit coupling, which is strong on Ru, and can change which is lowest.", "r²SCAN+U can choose the wrong magnetic order, or give one to a crystal that really has none.", "Where Cu is beyond divalent, the gap and the moments can be false: r²SCAN with a U gave both to LaCuO₃, whose films are paramagnetic metals (Wang et al., arXiv:2504.07369, 2025).", "With a U, an order of the d orbitals can distort a crystal far more than it really does."], "caution": "The crystal's structure or ground state is in some doubt; see the notes after the results.", "structure": {"cell": {"a": 4.686, "b": 4.687, "c": 10.085, "beta": 116.38}, "sites": [["Cu", "2a", 0, 0.2461, 0], ["Ru", "2a", 0.3272, 0.2331, 0.3325], ["Ta", "2a", 0.6671, 0.269, 0.6688], ["O", "2a", 0.0248, 0.0608, 0.8297], ["O", "2a", 0.3039, 0.4381, 0.4962], ["O", "2a", 0.3757, 0.0289, 0.1807], ["O", "2a", 0.6049, 0.4785, 0.818], ["O", "2a", 0.6789, 0.0586, 0.4977], ["O", "2a", 0.9696, 0.4315, 0.1681]], "relaxed_in": "r²SCAN+U (U = 3 eV on Cu)", "starting_structure": "a calculated one from the Alexandria database"}, "values": {"sites": {"Ru": {"isomer_shift_mm_per_s": 0.0, "quadrupole_coupling_mm_per_s": -0.33, "Vzz_1e21_V_per_m2": -4.21, "asymmetry": 0.64, "Vzz_axis": "towards a neighbouring O", "contact_hyperfine_field_T": null}}}, "ground_state": {"method": "r²SCAN+U", "program": "dft", "energy_above_hull_meV_per_atom": 33, "magnetic_order": "antiferromagnetic"}, "notes_on_the_results": {"notes": ["At Ru the calculation gives a contact hyperfine field of size 44.2 T.", "By Löwdin's projections, Ru's d orbitals hold 5.95 electrons, and dxy + dx²−y² − (dxz + dyz)/2 − dz² is −0.02, with z along the axis of Vzz. These counts move charge from anions to cations, so they compare only between sites with like neighbours, and to about 0.03 electron. A positive imbalance makes Vzz more positive, but uneven p orbitals, which aren't counted, often outweigh it.", "The remaining notes are on the crystal's structure and ground state.", "The crystal's relaxation began in space group P4_2nm with 18 atoms in the primitive cell, and didn't keep that symmetry.", "The electrons with a U may settle in several states, and this is the lowest that a search found in this cell.", "The crystal has moments on Ru, which has no U, and in our tests on such compounds the gap in r²SCAN+U was typically a third of HSE06's."]}, "run_times": {"this_property": ["r²SCAN single point, 3 runs (36 atoms, spin-polarised): from 44 s (30 k-points) to 1.9 min (96 k-points) on 16 vCPUs (AMD EPYC), summing to 4.6 min.", "r²SCAN single point with electric field gradients (36 atoms, 96 k-points, spin-polarised): 1.9 min on 16 vCPUs (AMD EPYC).", "Together these used 1.7 vCPU-hours."]}}